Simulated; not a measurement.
{"material": "amorphous B₂O₃ on Ga₂AsP", "family": "amorphous insulators on silicon, germanium and other cubic channels", "design": {"channel": "Ga2AsP", "host": "B", "guest": null, "share": 0.3, "nitrogen": 0}, "what": "one periodic stack of amorphous B₂O₃ and Ga₂AsP(001), with two interfaces", "formula": "Ga48As20B64O108P20", "method": "A stack is periodic, with two abrupt interfaces on Ga₂AsP(001), and has no native oxide, interlayer, hydrogen or fixed charge. Both of the channel's faces end in Ga. The insulator has just enough extra anions to take the electrons of the faces' cut bonds. The channel is an unstrained, ordered cell of eight atoms, and not a random alloy. The insulator was melted and quenched between the faces by the learned potential PET-MAD, with every mass set to 25 u, under restraints that keep the channel whole, its back bonds free of anions, the anions apart and the film unpolarised. Then r²SCAN relaxed it for up to about eight steps at one k-point, with the channel's inner planes held, and lined up the two sides by the potentials at their atoms. The insulator's edges are medians over 6 cells of the glass alone, which PET-MAD quenched and r²SCAN relaxed. They are from PBE0 with 1/ε∞ of exact exchange, in one snapshot of PET-MAD's zero-point and 300 K vibrations. The channel's edges are HSE06's at r²SCAN's lattice, with the valence edge raised as spin–orbit coupling raises r²SCAN's. The code is our DFT code, but for the channel's lattice and spin–orbit shift and the glass's ε∞, which are VASP's.", "check_against_measurements": {"summary": "This method failed its check, against internal photoemission from one group on 12 channels and photoemission from seven groups on silicon. Between channels, a change in the insulator's conduction edge over the channel's valence edge was 0.68 eV off (root mean square), where 0.5 was allowed and predicting no change gives 0.70. A change of insulator was 0.69 eV off for electrons, against 0.64, and 0.87 for holes, against 0.92. Without silica, both were about twice as far off as predicting no change. Against internal photoemission, the conduction edges of insulators other than silica lay 0.5 eV too low on silicon, on average, and 0.5 eV too high on germanium. Barriers for holes were 0.7 eV too high on average, and Al₂O₃'s and HfO₂'s on silicon 0.9 to 2.3 eV too high. Nine of the alloy channels weren't compared, SiGe among them. The channel's gap, which the barrier for electrons subtracts, is unchecked, as are the density, the permittivity and the bonds.", "properties": {}}, "caveats": ["The potential feels no long-range field, and it sets where the ions near the interface end up, and so the interface's dipole. Melting eight pairs again in r²SCAN moved their mean barriers by up to 0.7 eV, and the standard errors leave that out.", "A stack has a gap if r²SCAN gives it over 0.3 eV at its one k-point. The others are averaged in, and the mean is unsound if they are the majority.", "By our own rule, a cell is partly crystallised if its cations' strongest Bragg peak is over half a perfect crystal's. Glassy ones have 0.15 to 0.4 of it, and some lie between.", "The hybrid's gaps of these glasses can miss those of real films by about 2 eV either way. Silica's is 9.9 eV against a measured 8.9 (Afanas'ev and Stesmans, 2000)."], "this_stack": {"electron_barrier_ev": 5.1, "hole_barrier_ev": 3.468, "r2scan_gap_at_one_k_point_ev": 1.609}, "mean_of_all_stacks": {"electron_barrier_ev": 4.107, "hole_barrier_ev": 4.462, "percent_with_a_gap": 100.0}, "partly_crystallised": false, "strongest_bragg_peak_of_the_cations": 0.096, "mean_atom_of_the_channel_faces": {"bonds_to_insulator_anions": 2.0, "bonds_to_insulator_cations": 0.062, "bonds_along_the_face": 0.0, "share_with_under_four_bonds": 0.062}, "largest_force_left_ev_angstrom": 0.244, "quench_ps": 13.8, "structure_from_learned_potential": {"lattice_angstrom": [[11.115, 0.0, 0.0], [0.0, 11.115, 0.0], [0.0, 0.0, 35.358]], "sites_fractional": [["Ga", 0.9829, 0.9745, 0.3956], ["Ga", 0.2471, 0.2571, 0.395], ["Ga", 0.0067, 0.5046, 0.3889], ["Ga", 0.2738, 0.7833, 0.389], ["Ga", 0.5018, 0.999, 0.3763], ["Ga", 0.7273, 0.2171, 0.3924], ["Ga", 0.5041, 0.483, 0.3895], ["Ga", 0.7441, 0.7684, 0.3916], ["P", 0.1293, 0.3796, 0.3537], ["As", 0.366, 0.1375, 0.3502], ["P", 0.1221, 0.8772, 0.3536], ["As", 0.3795, 0.6258, 0.3544], ["P", 0.6296, 0.3633, 0.3529], ["As", 0.8777, 0.1178, 0.3545], ["P", 0.6312, 0.8723, 0.3457], ["As", 0.8686, 0.6288, 0.3556], ["Ga", 0.0041, 0.2486, 0.3153], ["Ga", 0.2405, 0.0017, 0.3137], ["Ga", 0.0052, 0.7498, 0.3144], ["Ga", 0.2489, 0.5055, 0.3141], ["Ga", 0.5054, 0.2515, 0.3126], ["Ga", 0.7522, 0.0054, 0.3119], ["Ga", 0.5025, 0.745, 0.3123], ["Ga", 0.7453, 0.4974, 0.3146], ["P", 0.125, 0.125, 0.2751], ["As", 0.375, 0.375, 0.2751], ["P", 0.125, 0.625, 0.2751], ["As", 0.375, 0.875, 0.2751], ["P", 0.625, 0.125, 0.2751], ["As", 0.875, 0.375, 0.2751], ["P", 0.625, 0.625, 0.2751], ["As", 0.875, 0.875, 0.2751], ["Ga", 0.0044, 0.0, 0.2358], ["Ga", 0.2456, 0.25, 0.2358], ["Ga", 0.0044, 0.5, 0.2358], ["Ga", 0.2456, 0.75, 0.2358], ["Ga", 0.5044, 0.0, 0.2358], ["Ga", 0.7456, 0.25, 0.2358], ["Ga", 0.5044, 0.5, 0.2358], ["Ga", 0.7456, 0.75, 0.2358], ["P", 0.125, 0.375, 0.1965], ["As", 0.375, 0.125, 0.1965], ["P", 0.125, 0.875, 0.1965], ["As", 0.375, 0.625, 0.1965], ["P", 0.625, 0.375, 0.1965], ["As", 0.875, 0.125, 0.1965], ["P", 0.625, 0.875, 0.1965], ["As", 0.875, 0.625, 0.1965], ["Ga", 0.0044, 0.25, 0.1572], ["Ga", 0.2456, 0.0, 0.1572], ["Ga", 0.0044, 0.75, 0.1572], ["Ga", 0.2456, 0.5, 0.1572], ["Ga", 0.5044, 0.25, 0.1572], ["Ga", 0.7456, 0.0, 0.1572], ["Ga", 0.5044, 0.75, 0.1572], ["Ga", 0.7456, 0.5, 0.1572], ["P", 0.125, 0.125, 0.1179], ["As", 0.375, 0.375, 0.1179], ["P", 0.125, 0.625, 0.1179], ["As", 0.375, 0.875, 0.1179], ["P", 0.625, 0.125, 0.1179], ["As", 0.875, 0.375, 0.1179], ["P", 0.625, 0.625, 0.1179], ["As", 0.875, 0.875, 0.1179], ["Ga", 0.0057, 0.0032, 0.0777], ["Ga", 0.2451, 0.2478, 0.0763], ["Ga", 0.0017, 0.5034, 0.0782], ["Ga", 0.2434, 0.7515, 0.0796], ["Ga", 0.498, 0.0082, 0.0794], ["Ga", 0.7461, 0.2475, 0.0772], ["Ga", 0.5054, 0.4954, 0.0776], ["Ga", 0.7473, 0.7497, 0.0793], ["P", 0.1155, 0.3732, 0.0397], ["As", 0.3798, 0.124, 0.0338], ["P", 0.1376, 0.8813, 0.0374], ["As", 0.3648, 0.6203, 0.0413], ["P", 0.6242, 0.3712, 0.0374], ["As", 0.8784, 0.1249, 0.0379], ["P", 0.6294, 0.8879, 0.0437], ["As", 0.8696, 0.626, 0.0367], ["Ga", 0.9757, 0.2798, 0.9968], ["Ga", 0.2768, 0.9789, 0.9923], ["Ga", 0.9889, 0.7767, 0.0059], ["Ga", 0.2405, 0.487, 0.001], ["Ga", 0.5202, 0.242, 0.9929], ["Ga", 0.7419, 0.007, 0.9989], ["Ga", 0.495, 0.7666, 0.0149], ["Ga", 0.7557, 0.479, 0.9964], ["B", 0.8697, 0.267, 0.7772], ["B", 0.845, 0.1866, 0.5348], ["O", 0.6457, 0.756, 0.432], ["O", 0.548, 0.5232, 0.651], ["B", 0.4952, 0.5861, 0.733], ["O", 0.4144, 0.3592, 0.6628], ["B", 0.7218, 0.7934, 0.6625], ["O", 0.4144, 0.7549, 0.5295], ["O", 0.4024, 0.3687, 0.4119], ["O", 0.6796, 0.5789, 0.5593], ["O", 0.9006, 0.292, 0.8135], ["B", 0.6484, 0.4634, 0.5538], ["B", 0.6481, 0.5856, 0.6624], ["B", 0.8539, 0.8611, 0.9424], ["O", 0.5046, 0.6946, 0.7151], ["O", 0.3854, 0.0952, 0.8346], ["O", 0.8093, 0.2623, 0.434], ["O", 0.235, 0.872, 0.5418], ["B", 0.0875, 0.114, 0.4433], ["O", 0.5273, 0.5913, 0.9092], ["O", 0.8651, 0.3798, 0.9774], ["O", 0.9624, 0.8374, 0.9604], ["O", 0.16, 0.4289, 0.6548], ["O", 0.1587, 0.6459, 0.8614], ["B", 0.408, 0.9184, 0.445], ["O", 0.2065, 0.7363, 0.432], ["O", 0.4633, 0.9323, 0.6303], ["O", 0.1634, 0.3753, 0.4996], ["B", 0.5244, 0.4558, 0.7851], ["O", 0.4653, 0.4863, 0.7126], ["O", 0.1044, 0.2032, 0.5867], ["B", 0.4416, 0.1927, 0.7507], ["O", 0.6525, 0.1372, 0.9754], ["B", 0.1763, 0.4307, 0.9286], ["O", 0.5907, 0.5526, 0.426], ["O", 0.625, 0.3942, 0.7744], ["B", 0.9483, 0.8173, 0.8821], ["O", 0.6472, 0.265, 0.4761], ["B", 0.2916, 0.6658, 0.5976], ["O", 0.6549, 0.3849, 0.5836], ["B", 0.4806, 0.8127, 0.7239], ["O", 0.8406, 0.129, 0.948], ["O", 0.1062, 0.1825, 0.4753], ["B", 0.1786, 0.2794, 0.4776], ["B", 0.5296, 0.9031, 0.6609], ["O", 0.728, 0.2461, 0.8496], ["B", 0.9142, 0.7347, 0.6995], ["O", 0.271, 0.9527, 0.603], ["O", 0.9303, 0.6638, 0.4631], ["B", 0.34, 0.1792, 0.811], ["O", 0.7582, 0.2309, 0.7662], ["B", 0.2014, 0.9389, 0.5711], ["O", 0.8507, 0.8495, 0.9041], ["O", 0.501, 0.8031, 0.8248], ["O", 0.0927, 0.9995, 0.5678], ["O", 0.8516, 0.2144, 0.4969], ["O", 0.2254, 0.7152, 0.4975], ["B", 0.96, 0.14, 0.9348], ["O", 0.0253, 0.366, 0.5511], ["O", 0.04, 0.1982, 0.9565], ["B", 0.4248, 0.8091, 0.7937], ["B", 0.362, 0.8793, 0.6151], ["O", 0.3795, 0.7484, 0.9162], ["B", 0.5, 0.7228, 0.5062], ["O", 0.6072, 0.0936, 0.4092], ["O", 0.2267, 0.7867, 0.7332], ["O", 0.2494, 0.6653, 0.5622], ["O", 0.2834, 0.368, 0.9236], ["O", 0.96, 0.2722, 0.751], ["O", 0.3894, 0.0556, 0.9013], ["B", 0.6442, 0.2715, 0.7702], ["O", 0.2831, 0.2803, 0.8252], ["O", 0.1605, 0.5144, 0.9566], ["O", 0.1362, 0.142, 0.4085], ["O", 0.436, 0.2226, 0.7132], ["B", 0.0601, 0.416, 0.5182], ["O", 0.6865, 0.2346, 0.9152], ["O", 0.5077, 0.982, 0.4571], ["B", 0.5825, 0.6116, 0.9432], ["B", 0.9546, 0.3287, 0.717], ["B", 0.7707, 0.2487, 0.4702], ["O", 0.9529, 0.7019, 0.8697], ["O", 0.014, 0.0175, 0.444], ["O", 0.6531, 0.8941, 0.6596], ["B", 0.0375, 0.6197, 0.8605], ["B", 0.2113, 0.4654, 0.6216], ["O", 0.7224, 0.0009, 0.4582], ["O", 0.3696, 0.398, 0.9858], ["B", 0.4775, 0.4574, 0.6748], ["O", 0.4007, 0.8956, 0.4056], ["O", 0.2309, 0.0115, 0.9456], ["B", 0.7267, 0.1717, 0.9448], ["O", 0.2712, 0.5707, 0.6218], ["O", 0.9944, 0.5062, 0.8531], ["O", 0.61, 0.4299, 0.5182], ["O", 0.276, 0.2815, 0.4515], ["B", 0.3255, 0.3934, 0.8199], ["O", 0.5086, 0.5721, 0.7713], ["O", 0.3904, 0.851, 0.9783], ["O", 0.088, 0.4045, 0.9037], ["O", 0.754, 0.8944, 0.962], ["B", 0.6195, 0.8097, 0.8215], ["O", 0.032, 0.493, 0.4377], ["B", 0.9976, 0.4136, 0.8783], ["B", 0.987, 0.5548, 0.468], ["B", 0.8435, 0.2902, 0.8476], ["O", 0.3067, 0.7797, 0.7993], ["O", 0.4682, 0.8499, 0.7605], ["B", 0.7051, 0.6649, 0.5325], ["O", 0.475, 0.8946, 0.6959], ["O", 0.4588, 0.2639, 0.9455], ["O", 0.1938, 0.3979, 0.5896], ["O", 0.8423, 0.8471, 0.4831], ["O", 0.6712, 0.5506, 0.9581], ["O", 0.934, 0.1274, 0.5521], ["B", 0.3865, 0.3423, 0.4495], ["B", 0.2807, 0.7532, 0.5334], ["O", 0.2417, 0.2605, 0.6886], ["O", 0.8621, 0.4074, 0.7103], ["O", 0.7142, 0.538, 0.6914], ["O", 0.8449, 0.8833, 0.4153], ["B", 0.8666, 0.7283, 0.4898], ["O", 0.1853, 0.0416, 0.882], ["B", 0.8029, 0.1372, 0.6285], ["O", 0.0943, 0.7775, 0.7773], ["O", 0.4433, 0.4034, 0.8084], ["B", 0.6135, 0.0249, 0.4428], ["O", 0.9826, 0.0759, 0.9029], ["O", 0.4569, 0.3566, 0.4794], ["O", 0.8232, 0.674, 0.5213], ["O", 0.9128, 0.613, 0.7059], ["B", 0.6555, 0.2084, 0.8787], ["B", 0.5749, 0.3494, 0.492], ["O", 0.728, 0.2258, 0.6204], ["B", 0.3619, 0.2809, 0.6886], ["B", 0.0999, 0.7847, 0.7375], ["B", 0.8058, 0.9103, 0.4532], ["O", 0.9076, 0.3285, 0.8783], ["O", 0.368, 0.6013, 0.8667], ["B", 0.0427, 0.1084, 0.5699], ["O", 0.0351, 0.3029, 0.6896], ["O", 0.6788, 0.6904, 0.6451], ["O", 0.3198, 0.8831, 0.4675], ["O", 0.0159, 0.7951, 0.711], ["O", 0.6216, 0.7333, 0.5155], ["O", 0.7284, 0.8146, 0.8191], ["B", 0.2695, 0.0372, 0.91], ["O", 0.2491, 0.4881, 0.8258], ["O", 0.7394, 0.2175, 0.5528], ["B", 0.2189, 0.7819, 0.7729], ["O", 0.9912, 0.5034, 0.5027], ["O", 0.3584, 0.7575, 0.6136], ["O", 0.0389, 0.8947, 0.8729], ["B", 0.1469, 0.3304, 0.6771], ["O", 0.5302, 0.7127, 0.9629], ["B", 0.8308, 0.5216, 0.7022], ["B", 0.2564, 0.5803, 0.851], ["B", 0.249, 0.7758, 0.4663], ["B", 0.4413, 0.1014, 0.8694], ["B", 0.5742, 0.662, 0.443], ["B", 0.0687, 0.005, 0.887], ["B", 0.3695, 0.3445, 0.9505], ["B", 0.108, 0.3206, 0.5771], ["O", 0.5562, 0.1441, 0.8695], ["B", 0.4276, 0.7764, 0.9497], ["O", 0.4834, 0.6802, 0.4689], ["O", 0.8287, 0.7992, 0.6813], ["O", 0.553, 0.191, 0.7672], ["O", 0.343, 0.1664, 0.7721], ["B", 0.7074, 0.2755, 0.5852], ["O", 0.8749, 0.0581, 0.6356], ["B", 0.4237, 0.6472, 0.8968]]}, "structure_after_r2scan": {"lattice_angstrom": [[11.115, 0.0, 0.0], [0.0, 11.115, 0.0], [0.0, 0.0, 35.358]], "sites_fractional": [["Ga", 0.9819, 0.9774, 0.3962], ["Ga", 0.2509, 0.2596, 0.3962], ["Ga", 0.0073, 0.5013, 0.3918], ["Ga", 0.2755, 0.7816, 0.3911], ["Ga", 0.5023, 0.0001, 0.3792], ["Ga", 0.7266, 0.2199, 0.3934], ["Ga", 0.504, 0.4851, 0.3913], ["Ga", 0.7452, 0.7655, 0.3944], ["P", 0.13, 0.3799, 0.3546], ["As", 0.3673, 0.1365, 0.3516], ["P", 0.1229, 0.8765, 0.3555], ["As", 0.3807, 0.6266, 0.355], ["P", 0.627, 0.3642, 0.3537], ["As", 0.8752, 0.118, 0.3549], ["P", 0.631, 0.8717, 0.3483], ["As", 0.8692, 0.6262, 0.3574], ["Ga", 0.0041, 0.2488, 0.3159], ["Ga", 0.2405, 0.0012, 0.3146], ["Ga", 0.0049, 0.7485, 0.3155], ["Ga", 0.2488, 0.5055, 0.3146], ["Ga", 0.505, 0.2508, 0.313], ["Ga", 0.7502, 0.0036, 0.3126], ["Ga", 0.5039, 0.746, 0.3129], ["Ga", 0.745, 0.4971, 0.3153], ["P", 0.125, 0.125, 0.2751], ["As", 0.375, 0.375, 0.2751], ["P", 0.125, 0.625, 0.2751], ["As", 0.375, 0.875, 0.2751], ["P", 0.625, 0.125, 0.2751], ["As", 0.875, 0.375, 0.2751], ["P", 0.625, 0.625, 0.2751], ["As", 0.875, 0.875, 0.2751], ["Ga", 0.0044, 0.0, 0.2358], ["Ga", 0.2456, 0.25, 0.2358], ["Ga", 0.0044, 0.5, 0.2358], ["Ga", 0.2456, 0.75, 0.2358], ["Ga", 0.5044, 0.0, 0.2358], ["Ga", 0.7456, 0.25, 0.2358], ["Ga", 0.5044, 0.5, 0.2358], ["Ga", 0.7456, 0.75, 0.2358], ["P", 0.125, 0.375, 0.1965], ["As", 0.375, 0.125, 0.1965], ["P", 0.125, 0.875, 0.1965], ["As", 0.375, 0.625, 0.1965], ["P", 0.625, 0.375, 0.1965], ["As", 0.875, 0.125, 0.1965], ["P", 0.625, 0.875, 0.1965], ["As", 0.875, 0.625, 0.1965], ["Ga", 0.0044, 0.25, 0.1572], ["Ga", 0.2456, 0.0, 0.1572], ["Ga", 0.0044, 0.75, 0.1572], ["Ga", 0.2456, 0.5, 0.1572], ["Ga", 0.5044, 0.25, 0.1572], ["Ga", 0.7456, 0.0, 0.1572], ["Ga", 0.5044, 0.75, 0.1572], ["Ga", 0.7456, 0.5, 0.1572], ["P", 0.125, 0.125, 0.1179], ["As", 0.375, 0.375, 0.1179], ["P", 0.125, 0.625, 0.1179], ["As", 0.375, 0.875, 0.1179], ["P", 0.625, 0.125, 0.1179], ["As", 0.875, 0.375, 0.1179], ["P", 0.625, 0.625, 0.1179], ["As", 0.875, 0.875, 0.1179], ["Ga", 0.0085, 0.0015, 0.0784], ["Ga", 0.2465, 0.2464, 0.0765], ["Ga", 0.0015, 0.5039, 0.0786], ["Ga", 0.2412, 0.7523, 0.0785], ["Ga", 0.4998, 0.006, 0.0791], ["Ga", 0.745, 0.2489, 0.0787], ["Ga", 0.5046, 0.4957, 0.0776], ["Ga", 0.7478, 0.7477, 0.0795], ["P", 0.1182, 0.3751, 0.0409], ["As", 0.3773, 0.1192, 0.0342], ["P", 0.1279, 0.8795, 0.0362], ["As", 0.3664, 0.6214, 0.0403], ["P", 0.6227, 0.3666, 0.0384], ["As", 0.8834, 0.1318, 0.0412], ["P", 0.6351, 0.8878, 0.0433], ["As", 0.8664, 0.6218, 0.0378], ["Ga", 0.9758, 0.2846, 0.9993], ["Ga", 0.269, 0.9773, 0.9923], ["Ga", 0.976, 0.7723, 0.0037], ["Ga", 0.2438, 0.4839, 0.0007], ["Ga", 0.5241, 0.2312, 0.9951], ["Ga", 0.7613, 0.0076, 0.0021], ["Ga", 0.4967, 0.7697, 0.015], ["Ga", 0.7514, 0.4774, 0.998], ["B", 0.8558, 0.3315, 0.7824], ["B", 0.8622, 0.2023, 0.5332], ["O", 0.6538, 0.7493, 0.4363], ["O", 0.5215, 0.5328, 0.6482], ["B", 0.4639, 0.5981, 0.7309], ["O", 0.4075, 0.3581, 0.6633], ["B", 0.6971, 0.7963, 0.6623], ["O", 0.4236, 0.7424, 0.5363], ["O", 0.399, 0.3728, 0.4139], ["O", 0.7044, 0.5702, 0.5621], ["O", 0.8831, 0.351, 0.8196], ["B", 0.6598, 0.4592, 0.5563], ["B", 0.6299, 0.5855, 0.6561], ["B", 0.8999, 0.8432, 0.945], ["O", 0.4679, 0.7053, 0.7126], ["O", 0.372, 0.1124, 0.8355], ["O", 0.815, 0.2732, 0.4326], ["O", 0.2233, 0.8356, 0.5404], ["B", 0.0849, 0.1217, 0.4438], ["O", 0.5013, 0.5754, 0.9149], ["O", 0.8624, 0.3795, 0.9792], ["O", 0.9948, 0.7688, 0.9525], ["O", 0.155, 0.4324, 0.6699], ["O", 0.1382, 0.6566, 0.8662], ["B", 0.4193, 0.906, 0.4474], ["O", 0.2212, 0.7194, 0.434], ["O", 0.445, 0.9268, 0.6297], ["O", 0.1809, 0.3736, 0.5019], ["B", 0.4924, 0.4796, 0.7862], ["O", 0.4536, 0.4929, 0.7114], ["O", 0.155, 0.205, 0.5705], ["B", 0.4435, 0.2068, 0.7524], ["O", 0.6545, 0.1191, 0.9768], ["B", 0.1806, 0.4197, 0.9289], ["O", 0.5936, 0.5475, 0.4283], ["O", 0.6013, 0.4285, 0.7787], ["B", 0.9427, 0.8499, 0.8795], ["O", 0.6573, 0.2772, 0.4764], ["B", 0.273, 0.6573, 0.6021], ["O", 0.6633, 0.3783, 0.5859], ["B", 0.4464, 0.8225, 0.7235], ["O", 0.8441, 0.1218, 0.9518], ["O", 0.1067, 0.1879, 0.4761], ["B", 0.1873, 0.2781, 0.4794], ["B", 0.5037, 0.9064, 0.6623], ["O", 0.715, 0.2761, 0.8532], ["B", 0.8932, 0.7299, 0.6955], ["O", 0.2711, 0.958, 0.5938], ["O", 0.9456, 0.6664, 0.4651], ["B", 0.3276, 0.1933, 0.8104], ["O", 0.7506, 0.2808, 0.7708], ["B", 0.2037, 0.9308, 0.5622], ["O", 0.8692, 0.8812, 0.9103], ["O", 0.4606, 0.8119, 0.8261], ["O", 0.1088, 0.0061, 0.5519], ["O", 0.8652, 0.235, 0.4955], ["O", 0.253, 0.6789, 0.4983], ["B", 0.9605, 0.1473, 0.9366], ["O", 0.0714, 0.4011, 0.5589], ["O", 0.0401, 0.2021, 0.9594], ["B", 0.3921, 0.8092, 0.7932], ["B", 0.3436, 0.8796, 0.6129], ["O", 0.3664, 0.7445, 0.9191], ["B", 0.5148, 0.7148, 0.5141], ["O", 0.6077, 0.0957, 0.4117], ["O", 0.204, 0.7959, 0.7318], ["O", 0.2603, 0.6363, 0.5649], ["O", 0.2861, 0.3532, 0.9258], ["O", 0.9441, 0.3569, 0.7572], ["O", 0.3852, 0.0652, 0.9016], ["B", 0.6327, 0.3086, 0.7744], ["O", 0.2604, 0.2898, 0.8233], ["O", 0.163, 0.5046, 0.9565], ["O", 0.1352, 0.1489, 0.4093], ["O", 0.4453, 0.2273, 0.7143], ["B", 0.0898, 0.4299, 0.5224], ["O", 0.6873, 0.2157, 0.9165], ["O", 0.5183, 0.9721, 0.4588], ["B", 0.5688, 0.6062, 0.9458], ["B", 0.9515, 0.3496, 0.7187], ["B", 0.7799, 0.2631, 0.4695], ["O", 0.9378, 0.7354, 0.8669], ["O", 0.0093, 0.0264, 0.4443], ["O", 0.627, 0.896, 0.6639], ["B", 0.0155, 0.6411, 0.8674], ["B", 0.2012, 0.4602, 0.6348], ["O", 0.7317, 0.0031, 0.4585], ["O", 0.3705, 0.3886, 0.9882], ["B", 0.463, 0.4618, 0.6736], ["O", 0.4017, 0.8952, 0.408], ["O", 0.2265, 0.013, 0.9453], ["B", 0.7277, 0.1561, 0.9461], ["O", 0.2383, 0.5738, 0.6292], ["O", 0.962, 0.5319, 0.8711], ["O", 0.6115, 0.4314, 0.5217], ["O", 0.2864, 0.2711, 0.4543], ["B", 0.2964, 0.4058, 0.8203], ["O", 0.4658, 0.5898, 0.7697], ["O", 0.3878, 0.8533, 0.9795], ["O", 0.0954, 0.3957, 0.9025], ["O", 0.8387, 0.8768, 0.9789], ["B", 0.5722, 0.8462, 0.8318], ["O", 0.0382, 0.4892, 0.4403], ["B", 0.988, 0.4232, 0.8864], ["B", 0.0033, 0.5578, 0.4708], ["B", 0.8298, 0.322, 0.8531], ["O", 0.2765, 0.7688, 0.7977], ["O", 0.4384, 0.8536, 0.761], ["B", 0.7223, 0.6629, 0.5367], ["O", 0.4437, 0.908, 0.6966], ["O", 0.4661, 0.2586, 0.948], ["O", 0.2055, 0.3665, 0.6093], ["O", 0.8508, 0.8487, 0.4847], ["O", 0.657, 0.5461, 0.9613], ["O", 0.9571, 0.1543, 0.5507], ["B", 0.3911, 0.341, 0.4514], ["B", 0.2908, 0.7246, 0.5358], ["O", 0.2461, 0.2477, 0.6914], ["O", 0.8666, 0.3997, 0.6958], ["O", 0.7063, 0.5191, 0.6781], ["O", 0.8496, 0.8801, 0.4166], ["B", 0.8792, 0.7304, 0.4914], ["O", 0.1822, 0.0552, 0.882], ["B", 0.7919, 0.1098, 0.6252], ["O", 0.07, 0.7411, 0.7722], ["O", 0.4138, 0.424, 0.8095], ["B", 0.6206, 0.0232, 0.4444], ["O", 0.9816, 0.1009, 0.902], ["O", 0.4635, 0.3589, 0.4806], ["O", 0.8366, 0.674, 0.5226], ["O", 0.8928, 0.6078, 0.7], ["B", 0.6464, 0.2201, 0.88], ["B", 0.581, 0.356, 0.4935], ["O", 0.7234, 0.2045, 0.6186], ["B", 0.3645, 0.2764, 0.6896], ["B", 0.0789, 0.7732, 0.7335], ["B", 0.8141, 0.9106, 0.4545], ["O", 0.8974, 0.3382, 0.8851], ["O", 0.3412, 0.5897, 0.8726], ["B", 0.075, 0.1208, 0.5574], ["O", 0.046, 0.2864, 0.7045], ["O", 0.6543, 0.6977, 0.643], ["O", 0.342, 0.8558, 0.4712], ["O", 0.9961, 0.7881, 0.707], ["O", 0.6332, 0.7356, 0.5251], ["O", 0.674, 0.8749, 0.8406], ["B", 0.2654, 0.0453, 0.9101], ["O", 0.2167, 0.4965, 0.8286], ["O", 0.7563, 0.2229, 0.5519], ["B", 0.192, 0.7681, 0.7702], ["O", 0.0191, 0.5151, 0.5063], ["O", 0.32, 0.7607, 0.6176], ["O", 0.0224, 0.9301, 0.865], ["B", 0.1487, 0.3221, 0.6872], ["O", 0.5302, 0.7194, 0.9624], ["B", 0.8211, 0.5119, 0.6911], ["B", 0.2296, 0.5837, 0.8553], ["B", 0.2703, 0.749, 0.4686], ["B", 0.4309, 0.1183, 0.8695], ["B", 0.5847, 0.6536, 0.4481], ["B", 0.0626, 0.0309, 0.8836], ["B", 0.3731, 0.3355, 0.9528], ["B", 0.1444, 0.3239, 0.5796], ["O", 0.541, 0.1715, 0.8691], ["B", 0.4224, 0.7782, 0.9507], ["O", 0.5059, 0.6642, 0.4775], ["O", 0.8042, 0.7984, 0.6812], ["O", 0.5492, 0.22, 0.7718], ["O", 0.3415, 0.1793, 0.772], ["B", 0.7148, 0.2681, 0.5851], ["O", 0.8576, 0.025, 0.6316], ["B", 0.4017, 0.6368, 0.9014]]}, "definitions": "The barrier for holes is the channel's valence edge less the insulator's, and that for electrons is the insulator's conduction edge less the channel's. By our own rule, the glass's valence edge passes over one filled level for every 20 anions, which in oxides usually puts it 0.2 to 0.7 eV under the highest, and with nitrogen can put it further. Its conduction edge passes over up to as many empty levels that are spread over fewer than ten atoms.", "run_times": ["r²SCAN and HSE06 on the channel's crystal in our DFT code (8 atoms): 49 s on 16 vCPUs (AMD EPYC).", "melt, quench and vibrations of the glass with PET-MAD, 6 runs (130 atoms): 1,594 to 1,760 s each on 4 vCPUs (Intel Xeon).", "r²SCAN relaxation of the glass in our DFT code, 6 runs (130 atoms): 505 to 1,236 s each on 16 vCPUs (AMD EPYC, Intel Xeon).", "levels of the glass in our DFT code, once with HSE06 and twice with dielectric-dependent PBE0, 6 runs (130 atoms): 222 to 370 s each on 16 vCPUs (AMD EPYC, Intel Xeon).", "melt and quench of the insulator on the channel with PET-MAD, 10 runs (260 atoms): 599 to 1,691 s each on 16 vCPUs (AMD EPYC, Intel Xeon).", "r²SCAN relaxation of the stack in our DFT code, 10 runs (260 atoms): 242 to 587 s each on 16 vCPUs (AMD EPYC, Intel Xeon)."]}